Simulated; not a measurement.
{"formula": "Pd2AuIn", "space_group": "P4/mmm", "property": "relaxed structure and formation energy", "method": {"name": "r²SCAN", "program": "dft", "known_error": "On alloys and other crystals with few anions or none in our tests, it missed measured formation enthalpies by 0.05 eV per atom and volumes by 1.5% on average. Its competing phases and elements may have used any of our builds. Put on one zero, their energies agreed within 0.13 meV per atom in nine of ten, but about one magnetic run in fifty ended in another state."}, "notes": ["A learned potential took the relaxation's first steps, and DFT finished it. No distortion of lower symmetry was looked for, except any that an order of spins or orbitals brings, so the crystal may be unstable against one.", "The values with spin–orbit coupling rest on a further run, with no atom moved. All the others leave it out.", "The hull is built from a list of measured and predicted phases of these elements, in the same method. Most of those were relaxed by a learned potential and then loosely by DFT, which in a few left the potential's cell as it was.", "In our tests the cohesive energies of 22 transition metals missed by 0.4 eV per atom on average, and a compound carries its elements' errors in proportion.", "The states at the Fermi level are averaged over about 0.1 eV.", "The formation energy is relative to fcc Pd (ferromagnetic in r²SCAN, unlike the real metal; the moments lower that metal by about 10 meV per Pd atom), fcc Au and tetragonal In."], "values": {"formation_energy_eV_per_atom": -0.478, "energy_above_hull_meV_per_atom": 0, "cohesive_energy_eV_per_atom": 3.98, "band_gap_eV": 0.0, "states_at_fermi_level_per_eV_per_atom": 0.18, "unenhanced_sommerfeld_coefficient_mJ_per_K2_per_mol_of_atoms": 0.43, "density_g_per_cm3": 13.11, "volume_Å3_per_atom": 16.61, "magnetic_order": "none", "formation_energy_with_spin_orbit_eV_per_atom": -0.481, "band_gap_with_spin_orbit_eV": 0.0, "states_at_fermi_level_with_spin_orbit_per_eV_per_atom": 0.19, "dimensions_of_bonding": 3, "is_polar": false, "nearest_neighbours_Å": {"Pd–Au": 2.84, "Pd–In": 2.84}, "neighbours": {"Pd": "4 Au at 2.84 Å, 4 In at 2.84 Å and 4 Pd at 2.93 Å [cuboctahedron]", "Au": "8 Pd at 2.84 Å and 4 In at 2.93 Å [cuboctahedron]", "In": "8 Pd at 2.84 Å and 4 Au at 2.93 Å [cuboctahedron]"}, "shortest_distances_of_other_pairs_Å": {"Au–Au": 3.88, "In–In": 3.88}, "lowest_mixture_of_other_formulas": [{"formula": "Pd3Au3In2", "space_group": "Pmmm", "share_of_atoms": 0.5, "formation_energy_eV_per_atom": -0.39, "structure_is_from": "Alexandria"}, {"formula": "Pd5AuIn2", "space_group": "Pbam", "share_of_atoms": 0.5, "formation_energy_eV_per_atom": -0.484, "structure_is_from": "Alexandria"}], "energy_above_that_mixture_meV_per_atom": -41}, "structure": {"cell": {"a": 4.141, "c": 3.875}, "sites": [["Pd", "2e", 0, 0.5, 0.5], ["Au", "1a", 0, 0, 0], ["In", "1c", 0.5, 0.5, 0]], "relaxed_in": "r²SCAN", "before_relaxation": {"source": "a calculated one from the Alexandria database", "space_group": "P4/mmm", "cell": {"a": 4.188, "c": 3.907}, "sites": [["Pd", "2e", 0, 0.5, 0.5], ["Au", "1a", 0, 0, 0], ["In", "1c", 0.5, 0.5, 0]]}}, "notes_on_the_results": {"notes": ["Another structure of this formula, one from the Materials Project in space group Fm-3m, lies 34 meV per atom above the crystal.", "The relaxed crystal is itself among the listed phases, one from OQMD.", "No lower state came from starting with parallel spins.", "Its electrons could fill whole bands, but these overlap the next by at least 1.54 eV."]}, "run_times": {"relaxation_and_ground_state": ["The learned potential PET-MAD, first guess at the structure, which DFT may not use (4 atoms): 11 s on 4 vCPUs (AMD EPYC).", "r²SCAN single point, 4 runs (4 atoms): from 6 s (128 k-points, spin-polarised) to 8 s (432 k-points, spin-polarised, light settings) on 4 vCPUs (AMD EPYC), summing to 27 s.", "r²SCAN relaxation (4 atoms, 588 k-points, 6 steps): 12 s on 4 vCPUs (AMD EPYC).", "r²SCAN relaxation (4 atoms, 3,168 k-points, 6 steps): 13 s on 16 vCPUs (AMD EPYC).", "r²SCAN single point with band energies (4 atoms, 640 k-points, bands at 291 k-points): 9 s on 4 vCPUs (AMD EPYC).", "r²SCAN single point with density of states (4 atoms, 2,000 k-points): 13 s on 4 vCPUs (AMD EPYC).", "r²SCAN+SOC single point with density of states (4 atoms, 2,000 k-points): 14 s on 16 vCPUs (AMD EPYC).", "Together these used 12 vCPU-minutes."]}}